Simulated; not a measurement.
{"formula": "BaMo2O4(PO4)2", "space_group": "P2_1/c", "property": "refractive index and optical absorption", "method": {"name": "r²SCAN by independent particles, moved to HSE06's gap, without excitons, local fields, phonons or spin–orbit coupling", "program": "dft", "known_error": "In our tests on 54 crystals with direct gaps over 1.2 eV, it missed the refractive index measured below the gap by 3% on average, while Abbe numbers were about a quarter too high, and absorption near the edge was often only half the measured."}, "notes": ["The onsets share the error of HSE06's gap. In our tests on 35 oxides of early transition metals to which it gave over 4 eV, HSE06's gap was always wider than the measured one, mostly an edge of absorption, by 1.0 eV on average.", "Coordinates of k are in the reciprocal axes of the conventional cell.", "The remaining notes are on the crystal's structure and ground state.", "In a wide-gap oxide of Ti, V, Nb, Ta, Mo or W, the gap in r²SCAN is typically 0 to 15% below the measured edge of absorption, by our tests."], "structure": {"cell": {"a": 6.396, "b": 7.174, "c": 10.045, "beta": 95.04}, "sites": [["Ba", "2a", 0, 0, 0], ["Mo", "4e", 0.273, 0.0324, 0.6745], ["P", "4e", 0.2356, 0.0554, 0.344], ["O", "4e", 0.0437, 0.5745, 0.8156], ["O", "4e", 0.2197, 0.1644, 0.4731], ["O", "4e", 0.231, 0.6808, 0.1016], ["O", "4e", 0.2499, 0.1784, 0.2203], ["O", "4e", 0.3155, 0.5226, 0.3394], ["O", "4e", 0.4335, 0.5709, 0.857]], "relaxed_in": "r²SCAN", "starting_structure": "a measured one from the Crystallography Open Database"}, "values": {"refractive_index_at_long_wavelengths": 1.92, "electronic_permittivity": 3.67, "refractive_index_at_589_nm": 1.96, "refractive_index_at_589_nm_by_polarisation": {"at 4° from a": 1.89, "along b": 1.95, "nearly perpendicular to the ab plane": 2.04}, "birefringence_at_long_wavelengths": 0.141, "birefringence_at_589_nm": 0.15, "abbe_number": 28, "onset_of_direct_absorption_at_1_per_μm_eV": 4.55, "onset_above_band_gap_eV": 0.06, "onset_of_direct_absorption_at_10_per_μm_eV": 4.77, "direct_absorption_at_589_nm_per_μm": 0, "efficiency_of_an_ideal_solar_cell_0.5_μm_thick_by_direct_absorption_percent": 0.0}, "ground_state": {"method": "r²SCAN", "program": "dft", "energy_above_hull_meV_per_atom": 0, "magnetic_order": "none"}, "notes_on_the_results": {"notes": ["Every transition is moved up by 1.21 eV, which makes the least direct gap 4.55 eV, as in HSE06. The band gap in HSE06 is 4.49 eV, and without phonons nothing is absorbed between the two.", "The transition across r²SCAN's least direct gap, at a point near k = (0.26, 0.23, −0.39), is weak: its Kane energy 2|p|²/m is 0.05 eV, as a mean over polarisations. The first transition at that point whose mean Kane energy is 1 eV or more lies 1.61 eV higher.", "The polarisations' onsets lie close together: their spread, from where one reaches 1 per μm to where all do, is 0.02 eV.", "Up to 12 eV, the mean ε₂, smoothed, has peaks of 5.6 at 6.2 eV, 2.3 at 8.0 eV and 3.7 at 9.7 eV."]}, "run_times": {"this_property": ["HSE06 single point with band energies (34 atoms, 12 k-points, bands at 2 k-points): 36 s on 16 vCPUs (AMD EPYC).", "r²SCAN single point with independent-particle optics, 2 runs (34 atoms, 40 k-points): 21 s (1 k-point for the optics, 83 empty bands) and 7.3 min (130 empty bands) on 16 vCPUs (AMD EPYC).", "Together these used 2.2 vCPU-hours."]}}